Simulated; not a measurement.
{"formula": "La(CN2)Cl", "space_group": "P2_1/m", "property": "point defect", "of": {"defect": "N vacancy", "site": ["N", "2e", 0.5676, 0.25, 0.841]}, "method": {"name": "r²SCAN supercell at one k-point, searched from several starting structures in PBEsol, corrected for its size, and set against HSE06's band edges", "program": "VASP 6.6.1, with our DFT code for the band edges and the permittivity, and pydefect 0.10.1 for the correction", "known_error": "Seven anion vacancies' levels were 0.6 eV from measured ones on average; formation energies were 0.5 eV off for Schottky and Frenkel pairs, nearly all in halides, and a like calculation of neutral oxygen vacancies was 0.8 eV off."}, "notes": ["The remaining notes are on the crystal's structure and ground state.", "The gap in r²SCAN is typically 20 to 30% too narrow, by our tests."], "caution": "Some of these results are doubtful; see the notes after them.", "values": {"host_band_gap_eV": 4.66, "stable_charges": null, "transition_levels": [{"charges": "+1/0", "above_valence_band_eV": 3.67, "below_conduction_band_eV": 0.99}, {"charges": "0/-1", "above_valence_band_eV": null, "below_conduction_band_eV": null}, {"charges": "-1/-3", "above_valence_band_eV": null, "below_conduction_band_eV": null}], "formation_energy_with_fermi_level_at_valence_band_top_eV": {"+1": -1.1, "0": 2.57, "-1": null, "-2": 10.37, "-3": 13.81}, "formation_energy_with_fermi_level_in_mid_gap_eV": 1.23, "growth_for_these_energies": {"chemical_potentials_from_elements_at_0_K_eV": {"N": -0.72}, "in_equilibrium_with": ["elemental C", "solid La₂NCl₃ from the Materials Project", "solid La₂(CN₂)NCl from the Materials Project"]}, "unpaired_electrons": {"+1": 0, "0": 1, "-1": 0, "-3": 0}, "capture_of_a_carrier": {"charge_before": -3, "captures": "hole", "zero_phonon_line_eV": 3.44, "relaxation_energy_eV": 0.78, "mean_phonon_energy_meV": 79, "huang_rhys_factor": null, "classical_barrier_to_nonradiative_capture_eV": 2.29, "emission_peak_if_radiative_eV": 2.67, "emission_width_at_300_K_eV": 0.61}}, "structure": {"cell": {"a": 5.338, "b": 4.035, "c": 7.589, "beta": 100.43}, "sites": [["La", "2e", 0.1781, 0.25, 0.236], ["C", "2e", 0.3466, 0.25, 0.8588], ["N", "2e", 0.1225, 0.25, 0.881], ["N", "2e", 0.5676, 0.25, 0.841], ["Cl", "2e", 0.7445, 0.25, 0.4567]], "relaxed_in": "r²SCAN", "starting_structure": "a measured one from the Crystallography Open Database"}, "ground_state": {"method": "r²SCAN", "program": "our DFT code", "energy_above_hull_meV_per_atom": 0, "magnetic_order": "none"}, "notes_on_the_results": {"notes": ["Charges from +3 to −3 were calculated, in a supercell of 60 atoms whose images lie 9.7 Å apart. There, at one mean-value k-point, away from Γ, VASP relaxed 14 defect structures with PBEsol, and then, with r²SCAN, the best at each charge that the defect held. A relaxation stops, often at its first step in the second functional, once it is predicted to gain under 4 meV more in the first or 8 meV in the second, and that gain is counted. One that runs out of steps may have up to 50 meV left. The size correction (after Kumagai and Oba) uses a static permittivity of 11.7 to 17.7 by axis. Of two sites it is on the one that is lowest at a charge of +3, by 0.06 eV in PBEsol. Its other charges were started only there, and on another site its levels may differ.", "Aligned by the mean electrostatic potential, HSE06's valence-band top lies 0.47 eV below r²SCAN's, and its conduction-band bottom 0.47 eV above r²SCAN's, whose gap is 3.72 eV with the supercell's settings. Unless it is said below, a deep level stays put while those edges move, so its depth changes by that edge's shift.", "At a charge of +1, its nearest C (at first 1.21 Å away) moves about 0.25 Å inwards. At a charge of 0, with one unpaired electron and 68% of the atoms' spin on two La, one C and one N, its nearest C (at first 1.21 Å away) moves about 0.2 Å inwards. At a charge of −3, its nearest C (at first 1.21 Å away) moves about 0.25 Å inwards.", "By these energies the crystal can't form from Cl₂ and N₂ at 1000 K and 1 bar (−1.20 eV for Cl and −1.03 eV for N), so the growth that needs the least of those gases is taken, whether or not it is the best.", "At a charge of −3 the defect can capture a hole from the valence-band top, which frees 3.44 eV. The atoms then move, by 5.6 amu^½ Å in mass-weighted distance, and give 0.78 eV to phonons, so the emission peaks at 2.67 eV. Of that relaxation, 0.21 eV is the correction for the cell's size, mostly for the ions' polarisation beyond it. The motion and its forces are only those within the cell. By the forces that set off that motion, the phonons' mean energy is 79 meV, and so the Huang–Rhys factor is 9.8. That makes the band 0.58 eV wide at half its height in the cold, and 0.61 eV at 300 K. The two states' parabolas cross 2.3 eV up, which is the classical barrier to capture without light. Any error in HSE06's gap passes into these energies. This capture is at the level (−2/−3), 3.44 eV above the valence-band top and 1.22 eV below the conduction-band bottom. That isn't among the levels above, since the state at a charge of −2 misses being stable by 0.30 eV where it comes nearest. In that state, with one unpaired electron and 48% of the atoms' spin on one C and one N, its nearest C (at first 1.21 Å away) moves about 0.05 Å inwards. Stiff modes rule the phonons' mean energy, and far softer ones the atoms' motion, so that Huang–Rhys factor can't be trusted. The hole is taken from its band's edge, though by this method it first traps itself in this crystal, by 0.41 eV, which would lower the zero-phonon line by as much. In our tests in GaN, this method's emission peaks were 0.15 to 0.9 eV too low.", "Much of the conduction-band bottom lies on La, whose 4f levels r²SCAN misplaces, so the defect's levels are less sure than usual.", "The closed shell at a charge of −1 came out unstable beside a stable open one, from whose structure it wasn't started. So a lower form or spin of it may have been missed, and its energy and levels aren't settled.", "These numbers aren't settled, and are only for information. The charges that came out stable are +1, 0 and −3. With the Fermi level at the valence-band top, the formation energy came out at 6.50 eV at a charge of −1. Counted from the valence-band top, the runs put the level (0/−3) at 3.75 eV.", "With the Fermi level less than 1.10 eV above the valence-band top, or less than 0.06 eV below the conduction-band bottom, its energy is below zero, so it would form until it had pushed the Fermi level back.", "Its structure at a charge of −1 isn't described here, and may differ by bonds that are broken or made. HSE06 often makes so wide a gap too narrow, by a few tenths of an eV or, in the widest, by over 2 eV, so levels may lie further from one edge or both than is given, and one just inside the true gap may be missed. The edges' error also passes into the formation energies of charged states, and of those with a shallow or localised carrier."]}, "run_times": {"this_property": ["Our DFT code, r²SCAN single point (10 atoms, 60 k-points): 7 s on 4 vCPUs (Intel Xeon 6975P-C).", "Our DFT code, HSE06 single point with band energies (10 atoms, 36 k-points, bands at 3 k-points): 48 s on 16 vCPUs (Intel Xeon).", "Our DFT code, r²SCAN single point with band energies (10 atoms, 120 k-points, bands at 4 k-points): 4 s on 4 vCPUs (AMD EPYC).", "Our DFT code, r²SCAN DFPT Γ-point phonons, permittivity and Born charges with their ground state (10 atoms, 60 k-points, further k-points of its own for the field's response): 21 s on 16 vCPUs (AMD EPYC).", "pydefect, finite-size charge corrections, 18 runs: 2 to 3 s each on 4 vCPUs, summing to 42 s.", "Its runs, timed or not, include those on the perfect crystal, and any on an element, but not those behind its hull of competing phases."]}}